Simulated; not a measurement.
{"material": "AlN with Hf on 6.25% of the cation sites and compensating vacancies on 2.08% of the cation sites, as a (0001) film at +2% biaxial strain", "series": ["AlN with 3 Hf on cation sites and 1 cation vacancy, in a cell of 48 formula units, as a film: the strain changes", "AlN with 3 X on cation sites and 1 cation vacancy, in a cell of 48 formula units, as a film at +2% strain: the element X changes"], "method": "Plane-wave PAW DFT in our DFT code, with static nuclei, in a neutral periodic cell of 48 formula units, Al44Hf3N48. Structures were searched with the learned potential PET-MAD, which also proposed the steps, and relaxed on r²SCAN+rVV10's forces at the k-point (¼, ¼, ¼). Values in r²SCAN, PBEsol and LDA are each relaxed again in that functional, on its own lattice, and HSE06's are single points on the r²SCAN+rVV10 structures. Energies, gaps and charges are taken on four k-points that include Γ, after a search for lower electronic states, which also tries spin in the main method, and in the others if the gap is narrow. A gap is between the last filled and the first empty level there, a defect's included. The smooth cutoff is centred at 570 eV, or 510 eV in HSE06. The film is a bulk cell with no surfaces, whose plane is held at this strain from the same composition's stress-free wurtzite phase (positive is tensile). Its height is free. The cations are in one fixed quasi-random arrangement. Coordinations are Hoppe's effective ones, with their weighted bond lengths. PET-MAD tried each compensating vacancy or guest anion on each site in turn, separately in each stress-free phase. The layered structure is the wurtzite's own cell, relaxed with each column's mean buckling held at zero, so it needn't be a minimum. Two cells' levels are lined up by the mean electrostatic potential at their N atoms. There is no vibrational, surface or interface energy.", "known_errors": ["The checks against measurements give mean differences, for r²SCAN+rVV10 unless another method is named. Our marks were set beforehand. A value's is in brackets, and changes between compositions or stresses have to be within 50% of their size, with 80% going the right way.", "The lattice constant a, against AlScN and GaScN films: 0.8% off on 13 values (mark 1%); the changes are 31% off; 9 of 9 go the right way. This met our marks.", "The ratio c/a, against AlScN, AlBN, GaScN and ZnMgO films: 0.9% off on 20 values (mark 1.5%); the changes are 33% off; 12 of 12 go the right way. This met our marks.", "The HSE06 gap, against AlScN, AlBN, AlYN and ZnMgO films: 12% off on 13 values (mark 10%); the changes are 39% off; 7 of 8 go the right way. This missed our marks.", "The dopant's share past which rock salt is lower than wurtzite, against where it first appears in films: 33% off on 4 values (mark 25%). This missed our marks. It's 49% against 35 to 40% in AlScN, 37% against 58% in ZnMgO, and 19% against 30% in AlCrN.", "Other dopants weren't checked, nor the effects of vacancies or strain.", "VASP's r²SCAN+rVV10 differs by 1% on 7 energies (of 339 meV per formula unit on average).", "In undoped crystals, on 33 energies (of 350 meV per formula unit on average), the differences from the RPA are 3% for r²SCAN+rVV10, 5% for r²SCAN, 9% for PBEsol, 6% for LDA and 4% for HSE06.", "A doped cell's stress-free phases are searched twice, the second time harder. So a lower form may remain.", "Another quasi-random arrangement of the dopants changed 36 energies between phases by 5% on average, and 27 meV per formula unit at most."], "energy_over_the_wurtzite_phase_meV_per_formula_unit": {"layered hexagonal (held flat)": {"r²SCAN+rVV10": 222.9, "r²SCAN": 230.7, "PBEsol": 190.9, "LDA": 191.7, "HSE06": 223.2, "methods_agree_on_the_sign": "yes"}}, "lowest_of_these": {"r²SCAN+rVV10": "wurtzite", "r²SCAN": "wurtzite", "PBEsol": "wurtzite", "LDA": "wurtzite", "HSE06": "wurtzite"}, "changes": {"from": "AlN with Hf on 6.25% of the cation sites and compensating vacancies on 2.08% of the cation sites, as a (0001) film at 0% biaxial strain", "the layered hexagonal (held flat) phase's energy over the wurtzite phase's, in meV per formula unit": {"r²SCAN+rVV10": -130.0, "r²SCAN": -127.6, "PBEsol": -125.9, "LDA": -131.5, "HSE06": -127.9, "methods_agree_on_the_sign": "yes"}, "the wurtzite phase's gap, in eV": {"r²SCAN+rVV10": -0.09, "r²SCAN": -0.09, "PBEsol": -0.07, "LDA": 0.03, "HSE06": -0.1, "methods_agree_on_the_sign": "too close to tell"}, "the wurtzite phase's last filled and first empty levels, in eV": {"HSE06": [-0.06, -0.16]}}, "phases": {"wurtzite": {"search": "PET-MAD relaxed 17 starts, of which 17 kept this phase, and r²SCAN+rVV10 refined 1.", "r²SCAN+rVV10": {"a_A": 3.201, "c_A": 4.922, "c_over_a": 1.538, "mean_u": 0.3919, "least_and_most_buckling_of_a_column_A": [0.08, 0.59], "volume_per_cation_site_A3": 21.84, "by_element": {"Al": {"coordination": 4.0, "bond_A": 1.91, "bader_charge_e": 2.5}, "Hf": {"coordination": 4.2, "bond_A": 2.063, "bader_charge_e": 2.36}, "N": {"coordination": 3.9, "bond_A": 1.916, "bader_charge_e": -2.44}}, "mean_stress_in_the_plane_GPa": 8.0}, "r²SCAN": {"a_A": 3.205, "c_A": 4.933}, "PBEsol": {"a_A": 3.21, "c_A": 4.922}, "LDA": {"a_A": 3.185, "c_A": 4.882}, "gap_eV": {"r²SCAN+rVV10": 3.09, "r²SCAN": 3.09, "PBEsol": 2.47, "LDA": 2.71, "HSE06": 3.81}, "lowest_sites_found": [{"what": "cation vacancy", "bonded_sites": ["N", "N", "N", "N"], "nearest_dopant_A": 3.2}]}, "layered hexagonal (held flat)": {"r²SCAN+rVV10": {"a_A": 3.201, "c_A": 4.372, "c_over_a": 1.366, "mean_u": 0.5, "least_and_most_buckling_of_a_column_A": [0.0, 0.0], "volume_per_cation_site_A3": 19.4, "by_element": {"Al": {"coordination": 3.9, "bond_A": 1.875, "bader_charge_e": 2.52}, "Hf": {"coordination": 4.6, "bond_A": 2.034, "bader_charge_e": 2.34}, "N": {"coordination": 3.8, "bond_A": 1.883, "bader_charge_e": -2.46}}, "mean_stress_in_the_plane_GPa": -16.9}, "r²SCAN": {"a_A": 3.205, "c_A": 4.385}, "PBEsol": {"a_A": 3.21, "c_A": 4.37}, "LDA": {"a_A": 3.185, "c_A": 4.326}, "gap_eV": {"r²SCAN+rVV10": 3.21, "r²SCAN": 3.24, "PBEsol": 2.71, "LDA": 2.68, "HSE06": 3.98}, "last_filled_and_first_empty_levels'_shifts_from_the_wurtzite_phase_eV": {"HSE06": [0.14, 0.31]}}}, "r²SCAN+rVV10_structure_of_the_wurtzite_phase": {"cell_A": [[9.604, 0.0, 0.0], [0.0, 11.089, 0.0], [0.0, 0.0, 9.845]], "fractional_positions": {"Al": "0.9995 0.0013 0.9999; 0.1657 0.2518 0.0009; 0.0020 0.1667 0.2512; 0.1649 0.4182 0.2501; 0.9953 0.9997 0.5035; 0.1641 0.2553 0.5018; 0.0024 0.1670 0.7512; 0.1624 0.4203 0.7513; 0.9997 0.5009 0.9999; 0.1651 0.7482 0.9994; 0.0033 0.6669 0.2515; 0.1613 0.9139 0.2454; 0.9982 0.5000 0.5012; 0.1612 0.7451 0.5042; 0.9952 0.6682 0.7496; 0.1614 0.9143 0.7542; 0.3327 0.9996 0.0026; 0.5015 0.2478 0.0041; 0.3307 0.1708 0.2466; 0.4982 0.4124 0.2548; 0.5036 0.2498 0.4979; 0.3301 0.1665 0.7557; 0.3315 0.5020 0.0040; 0.4979 0.7497 0.9919; 0.3284 0.6694 0.2512; 0.5015 0.9194 0.2457; 0.3274 0.5045 0.4955; 0.5034 0.7454 0.5102; 0.3283 0.6741 0.7492; 0.5026 0.9142 0.7535; 0.6684 0.0001 0.9994; 0.8352 0.2490 0.0003; 0.6690 0.1655 0.2505; 0.8375 0.4101 0.2512; 0.6726 0.9990 0.5018; 0.8351 0.2496 0.5023; 0.6709 0.1626 0.7506; 0.8385 0.4143 0.7508; 0.6707 0.4971 0.9992; 0.8352 0.7512 0.9910; 0.8378 0.9211 0.2509; 0.6738 0.5012 0.5019; 0.8332 0.7501 0.5101; 0.8353 0.9149 0.7499", "Hf": "0.3333 0.9975 0.4946; 0.4999 0.4189 0.7406; 0.6674 0.6676 0.2265", "N": "0.0019 0.0034 0.1932; 0.1658 0.2526 0.1940; 0.0023 0.1664 0.4452; 0.1641 0.4182 0.4427; 0.0027 0.0040 0.6959; 0.1686 0.2532 0.6959; 0.0020 0.1674 0.9447; 0.1676 0.4176 0.9454; 0.9990 0.5002 0.1935; 0.1655 0.7493 0.1926; 0.9983 0.6636 0.4435; 0.1541 0.9097 0.4404; 0.9998 0.4994 0.6945; 0.1621 0.7514 0.6961; 0.0007 0.6651 0.9441; 0.1665 0.9164 0.9482; 0.3306 0.0023 0.2020; 0.5000 0.2475 0.1972; 0.3321 0.1774 0.4408; 0.4984 0.4179 0.4516; 0.3290 0.0028 0.7019; 0.4993 0.2362 0.6916; 0.3332 0.1673 0.9490; 0.4994 0.4155 0.9510; 0.3343 0.5004 0.1976; 0.4832 0.7587 0.1902; 0.3312 0.6688 0.4425; 0.5132 0.9123 0.4389; 0.3185 0.5094 0.6881; 0.4760 0.7625 0.6918; 0.3310 0.6653 0.9442; 0.4999 0.9193 0.9473; 0.6684 0.0004 0.1929; 0.8359 0.2460 0.1941; 0.6682 0.1662 0.4443; 0.8366 0.4136 0.4426; 0.6676 0.9993 0.6948; 0.8369 0.2463 0.6955; 0.6672 0.1673 0.9449; 0.8360 0.4143 0.9450; 0.6676 0.4815 0.1961; 0.8501 0.7598 0.1912; 0.6681 0.6656 0.4443; 0.8340 0.9182 0.4430; 0.6792 0.4828 0.6872; 0.8519 0.7611 0.6930; 0.6668 0.6649 0.9934; 0.8341 0.9195 0.9442"}}, "run_times": ["one phase's search with PET-MAD, and its r²SCAN+rVV10 relaxations in our DFT code (95 atoms): 683 s on 4 vCPUs (AMD EPYC).", "one phase's search with PET-MAD, and its r²SCAN+rVV10 relaxations in our DFT code (95 atoms): 652 s on 8 vCPUs (AMD EPYC).", "one phase's r²SCAN+rVV10 relaxations in our DFT code as a clamped film, with starts and steps from PET-MAD (95 atoms): 139 s on 8 vCPUs (Intel Xeon).", "one route's r²SCAN+rVV10 relaxations and elastic bands in our DFT code, with starts and steps from PET-MAD (95 atoms): 766 s on 8 vCPUs (AMD EPYC 9755).", "r²SCAN+rVV10 single points in our DFT code, with a search for lower electronic states and Bader charges (95 atoms): 536 s on 8 vCPUs (AMD EPYC 9755).", "the phases, bands and saddle relaxed again in r²SCAN, in our DFT code, with steps from PET-MAD (95 atoms): 431 s on 8 vCPUs (AMD EPYC 9755).", "r²SCAN single points in our DFT code, with a search for lower electronic states (95 atoms): 196 s on 8 vCPUs (AMD EPYC 9755).", "the phases, bands and saddle relaxed again in PBEsol, in our DFT code, with steps from PET-MAD (95 atoms): 313 s on 8 vCPUs (AMD EPYC 9755).", "PBEsol single points in our DFT code, with a search for lower electronic states (95 atoms): 36 s on 8 vCPUs (AMD EPYC 9755).", "the phases, bands and saddle relaxed again in LDA, in our DFT code, with steps from PET-MAD (95 atoms): 330 s on 8 vCPUs (AMD EPYC 9755).", "LDA single points in our DFT code, with a search for lower electronic states (95 atoms): 51 s on 8 vCPUs (AMD EPYC 9755).", "HSE06 single points in our DFT code, with a search for lower electronic states (95 atoms): 23 s on one H100."]}